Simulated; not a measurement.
{"material": "amorphous Al₇₉Si₂₁ oxide", "family": "silicate glasses and oxynitrides", "design": {"base": "Al", "second": "Si", "second_percent": 21, "third": null, "third_percent": 0, "fourth": null, "fourth_percent": 0, "nitrogen": 0}, "nominal_atomic_percent": {"Al": 30.33, "O": 61.61, "Si": 8.06}, "method": "One cell of this glass, which learned potentials quenched from the melt and DFT then relaxed. One cell's values scatter about the glass's. Springs kept the hot anions from pairing. So fast a quench leaves more disorder than a real glass has, and the composition may really crystallise or unmix. VASP then calculated the cells in r²SCAN+rVV10 at one k-point, without spin. A cell counts as relaxed if no force is over 0.15 eV/Å. A learned potential proposes how the ions follow a strain or a field, and directions in which it slides are pinned. That can leave one cell's modulus a fifth too high. The moduli are Voigt's averages, an upper bound. Neighbours are counted within 1.32 times the cation's usual distance to its three nearest anions, and their means are over the cations. The mean bond length averages each kind of bond's median. The formation energy is from the elements' crystals and molecules, whose runs had their own cutoff and k-meshes, with no correction. The electrons' responses are plain r²SCAN's. The spectrum is of independent electrons on a finer mesh, with the empty bands raised by HSE06's shift. Tauc's line is fitted where α is 30,000 to 200,000 per cm, and no gap is given where it ends well below the cells' lowest transitions. The index is at 633 nm, from ε∞ in a finite field, with that spectrum's dispersion.", "check_against_measurements": {"summary": "Against measurements on dense films and bulk glasses of oxides and oxynitrides, this method's mean error, and its root-mean-square error in a change, were: density 1% low and 5% (45 cases); Young's modulus 18% low and 21% (29 cases); index 1% high and 3% (34 cases); dielectric constant κ 3% low and 37% (76 cases); Tauc gap 13% low and 23% (31 cases, and 1 with no value). Over amorphous materials of all sorts, they were 1% high and 2% for 50 bond lengths, and 1% high and 13% for 53 coordination numbers. No formation energy or thermal conductivity was compared.", "properties": {"density": {"bar": "met", "least_change_taken_as_resolved": "12%"}, "Young's modulus": {"bar": "missed, with an error in a change of 21% (23% among films), against a bar of 11% and 64% for predicting no change", "least_change_taken_as_resolved": "26%"}, "refractive index": {"bar": "missed, with an error in a change of 4.1% among films, against a bar of 3.5% and 19% for predicting no change", "least_change_taken_as_resolved": "7%"}, "dielectric constant κ": {"bar": "missed, with an error in a change of 37% (45% among films), against a bar of 15% and 90% for predicting no change", "least_change_taken_as_resolved": "45%"}, "Tauc gap": {"bar": "missed, with an error in a change of 23%, against a bar of 9% and 39% for predicting no change", "least_change_taken_as_resolved": "26%"}, "mean bond length": {"bar": "missed, with an error in a change of 2.7% among films, against a bar of 2% and 22% for predicting no change", "least_change_taken_as_resolved": "4%"}, "mean coordination number": {"bar": "missed, with an error in a change of 13% (15% among films), against a bar of 10% and 69% for predicting no change", "least_change_taken_as_resolved": "17%"}}}, "atoms_in_the_cell": {"Al": 30, "O": 61, "Si": 8}, "density_g_per_cm3": 3.016, "youngs_modulus_gpa": 111.129, "mean_coordination": 4.368, "mean_bond_length_angstrom": 1.771, "formation_energy_ev_per_atom": -3.15, "static_dielectric_constant": 7.47, "refractive_index": 1.642, "tauc_gap_ev": 5.833, "bulk_modulus_gpa": 98.05, "shear_modulus_gpa": 42.38, "electronic_dielectric_constant": 2.66, "hse06_gap_between_levels_at_gamma_ev": 5.564, "failures": [], "structure_from_the_learned_potential": {"cubic_cell_side_angstrom": 10.34, "positions_angstrom": {"Al": [[4.906, 7.242, 6.496], [5.724, 2.633, 6.332], [5.356, 4.236, 9.872], [9.702, 5.139, 5.857], [2.34, 3.281, 9.719], [5.413, 8.816, 2.224], [0.627, 9.998, 0.997], [8.232, 8.24, 2.525], [8.934, 6.773, 10.209], [3.951, 0.67, 4.318], [1.763, 5.195, 3.54], [7.765, 7.92, 7.869], [7.867, 4.805, 7.907], [0.379, 8.078, 3.459], [6.559, 2.119, 3.889], [9.385, 3.806, 0.505], [3.215, 6.105, 9.025], [9.815, 2.757, 3.637], [6.521, 8.893, 5.075], [0.004, 8.453, 6.544], [4.201, 6.39, 1.721], [4.289, 3.675, 2.249], [8.785, 5.228, 2.754], [0.008, 3.01, 8.289], [0.082, 10.153, 8.596], [3.255, 8.093, 4.421], [1.367, 0.184, 5.551], [5.18, 8.269, 9.448], [5.37, 1.031, 1.419], [7.773, 9.689, 10.267]], "O": [[9.54, 4.227, 7.344], [2.622, 1.362, 6.04], [9.301, 7.015, 3.209], [2.855, 3.048, 1.139], [5.888, 2.527, 10.052], [0.308, 7.02, 10.061], [4.121, 7.712, 2.924], [8.204, 8.063, 0.813], [0.043, 1.209, 4.668], [4.546, 7.035, 8.309], [9.299, 9.666, 2.842], [7.937, 9.903, 5.223], [5.706, 2.523, 2.398], [6.336, 4.928, 8.686], [7.543, 0.714, 9.198], [0.201, 6.745, 6.246], [10.175, 1.372, 7.956], [7.877, 5.438, 6.096], [0.934, 5.69, 1.986], [1.644, 10.08, 9.82], [4.14, 9.55, 8.9], [6.693, 7.867, 6.528], [8.242, 1.616, 3.786], [0.04, 9.13, 4.913], [6.734, 8.355, 3.374], [4.239, 3.146, 6.962], [1.74, 7.106, 3.961], [5.357, 5.872, 5.479], [1.17, 3.336, 3.196], [5.475, 1.315, 5.131], [9.094, 3.37, 2.133], [6.995, 2.662, 7.496], [1.914, 5.982, 7.943], [4.774, 8.727, 5.334], [1.734, 3.324, 7.824], [9.231, 8.88, 7.786], [1.186, 9.599, 7.11], [3.078, 7.13, 6.003], [3.073, 1.691, 8.844], [2.579, 9.802, 4.412], [8.423, 6.43, 8.56], [8.72, 5.401, 0.906], [3.635, 4.441, 9.395], [1.527, 4.908, 5.377], [6.438, 3.556, 4.969], [0.574, 3.465, 10.002], [5.089, 4.892, 1.16], [6.834, 8.627, 9.121], [3.825, 0.619, 0.726], [1.064, 8.401, 1.768], [2.811, 6.657, 0.411], [5.167, 7.705, 0.777], [6.522, 10.059, 1.16], [7.159, 5.464, 3.432], [1.126, 1.043, 1.942], [4.946, 0.032, 2.973], [3.357, 2.1, 3.352], [9.502, 4.413, 4.291], [8.435, 3.263, 9.443], [9.594, 10.016, 10.256], [3.455, 5.068, 2.969]], "Si": [[1.821, 6.16, 6.37], [2.898, 2.362, 7.261], [1.265, 6.9, 0.974], [7.184, 2.214, 9.058], [3.207, 0.231, 9.652], [9.081, 0.184, 4.278], [6.696, 5.211, 4.943], [2.066, 2.253, 2.373]]}}, "structure_relaxed_by_dft": {"cubic_cell_side_angstrom": 10.344, "positions_angstrom": {"Al": [[4.918, 7.268, 6.525], [5.769, 2.543, 6.479], [5.294, 4.278, 9.61], [9.712, 5.157, 5.814], [2.294, 3.305, 9.676], [5.441, 8.767, 2.271], [0.655, 9.96, 0.962], [8.236, 8.222, 2.61], [8.903, 6.805, 10.297], [3.933, 0.644, 4.375], [1.856, 5.146, 3.508], [7.742, 8.049, 7.932], [7.921, 4.918, 7.928], [0.446, 7.973, 3.474], [6.534, 2.222, 3.959], [9.319, 3.797, 0.454], [3.184, 6.191, 9.01], [9.855, 2.751, 3.597], [6.519, 8.921, 5.117], [10.34, 8.438, 6.478], [4.229, 6.41, 1.648], [4.372, 3.728, 2.018], [8.782, 5.18, 2.763], [10.33, 3.007, 8.23], [0.115, 10.107, 8.57], [3.302, 8.069, 4.416], [1.353, 0.134, 5.484], [5.234, 8.379, 9.465], [5.315, 0.948, 1.59], [7.834, 9.762, 0.117]], "O": [[9.535, 4.259, 7.309], [2.605, 1.321, 6.008], [9.319, 6.981, 3.237], [2.863, 3.047, 1.081], [5.763, 2.626, 9.989], [0.272, 6.97, 10.072], [4.155, 7.66, 2.92], [8.145, 8.058, 0.897], [0.029, 1.187, 4.62], [4.598, 7.075, 8.364], [9.199, 9.721, 2.806], [7.956, 9.911, 5.231], [5.686, 2.534, 2.419], [6.237, 4.687, 8.227], [7.848, 1.108, 10.042], [0.229, 6.73, 6.183], [10.119, 1.351, 8.035], [7.941, 5.569, 6.083], [0.969, 5.674, 1.992], [1.686, 10.045, 9.804], [4.175, 9.617, 8.865], [6.667, 7.936, 6.606], [8.209, 1.678, 3.803], [0.081, 9.085, 4.843], [6.738, 8.292, 3.453], [4.234, 3.094, 6.97], [1.822, 7.036, 3.956], [5.38, 5.922, 5.48], [1.212, 3.323, 3.167], [5.453, 1.353, 5.133], [9.124, 3.347, 2.096], [6.906, 1.982, 7.633], [1.892, 6.036, 7.921], [4.775, 8.746, 5.354], [1.696, 3.308, 7.753], [9.252, 8.864, 7.735], [1.168, 9.598, 7.069], [3.112, 7.136, 6.019], [3.012, 1.705, 8.843], [2.584, 9.747, 4.403], [8.229, 6.515, 8.696], [8.704, 5.401, 0.94], [3.551, 4.498, 9.311], [1.602, 4.88, 5.348], [6.532, 3.553, 5.18], [0.513, 3.474, 9.945], [5.126, 4.965, 0.933], [6.876, 8.921, 9.145], [3.834, 0.619, 0.738], [1.053, 8.374, 1.781], [2.802, 6.705, 0.388], [5.182, 7.737, 0.754], [6.464, 9.998, 1.264], [7.152, 5.344, 3.457], [1.091, 1.054, 1.856], [4.921, 10.296, 3.058], [3.322, 1.963, 3.317], [9.531, 4.385, 4.279], [8.301, 3.505, 9.333], [9.662, 9.791, 10.198], [3.533, 5.043, 2.847]], "Si": [[1.853, 6.15, 6.333], [2.875, 2.337, 7.229], [1.257, 6.88, 0.968], [7.156, 2.23, 9.204], [3.226, 0.26, 9.654], [9.017, 0.235, 4.223], [6.718, 5.214, 5.004], [2.086, 2.221, 2.329]]}}, "run_times": ["melt and quench on the learned potential PET-MAD-S 1.6, 3 runs (99 atoms): 6,150 to 8,168 s each on 4 vCPUs (AMD EPYC).", "r²SCAN+rVV10 relaxation in VASP, 6 runs (99 atoms): 148 to 350 s each on 16 vCPUs (AMD EPYC, Intel Xeon).", "r²SCAN response to a field in VASP, 4 runs (99 atoms): 335 to 929 s each on 16 vCPUs (AMD EPYC, Intel Xeon).", "r²SCAN+rVV10 force constants in VASP, 4 runs (99 atoms): 301 to 531 s each on 16 vCPUs (AMD EPYC, Intel Xeon).", "r²SCAN+rVV10 elastic constants in VASP, with no result: 936 s on 16 vCPUs (AMD EPYC).", "HSE06 levels in VASP, 4 runs (99 atoms): 76 to 157 s each on 16 vCPUs (AMD EPYC, Intel Xeon).", "r²SCAN optical spectrum in VASP, 4 runs (99 atoms): 220 to 509 s each on 16 vCPUs (AMD EPYC, Intel Xeon).", "melt and quench on the learned potential PET-MAD-S 1.6 (with VASP's single points, to correct its pressure), 3 runs (99 atoms): 5,787 to 6,847 s each on 4 vCPUs (AMD EPYC).", "r²SCAN+rVV10 elastic constants in VASP, 5 runs (99 atoms): 764 to 857 s each on 16 vCPUs (AMD EPYC)."]}